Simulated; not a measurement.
{"formula": "SbAsO3", "space_group": "P2_1/c", "property": "relaxed structure and formation energy", "method": {"name": "r²SCAN+rVV10", "program": "dft", "known_error": "On layered crystals in our tests, it missed measured formation enthalpies by 0.08 eV per atom and volumes by 1.9% on average. Its competing phases and elements may have used any of our builds. Put on one zero, their energies agreed within 0.13 meV per atom in nine of ten, but about one magnetic run in fifty ended in another state."}, "notes": ["A learned potential took the relaxation's first steps, and DFT finished it. No distortion of lower symmetry was looked for, except any that an order of spins or orbitals brings, so the crystal may be unstable against one.", "The values with spin–orbit coupling rest on a further run, with no atom moved. All the others leave it out.", "The hull is built from a list of measured and predicted phases of these elements, in the same method. Most of those were relaxed by a learned potential and then loosely by DFT, which in a few left the potential's cell as it was.", "A label such as O1 counts that element's sites, in the structure's order.", "The formation energy is relative to rhombohedral Sb, grey As and O₂ molecules.", "Our list of phases has no other structure of this formula, so none was compared.", "The gap in r²SCAN+rVV10 is typically 20 to 30% too narrow, by our tests."], "values": {"formation_energy_eV_per_atom": -1.391, "energy_above_hull_meV_per_atom": 0, "cohesive_energy_eV_per_atom": 4.27, "band_gap_eV": 3.78, "gap_is_direct": false, "least_direct_gap_eV": 3.88, "density_g_per_cm3": 5.12, "volume_Å3_per_atom": 15.86, "magnetic_order": "none", "formation_energy_with_spin_orbit_eV_per_atom": -1.383, "band_gap_with_spin_orbit_eV": 3.75, "least_direct_gap_with_spin_orbit_eV": 3.84, "dimensions_of_bonding": 2, "is_polar": false, "nearest_neighbours_Å": {"As–O": 1.78, "Sb–O": 1.99}, "neighbours": {"Sb": "4 O (1 at 1.99, 2 at 2.01 and 1 at 2.76 Å) [SbO₃ trigonal pyramid; 1 more O at 2.90 Å]", "As": "3 O (2 at 1.78 and 1 at 1.79 Å) [AsO₃ trigonal pyramid]", "O1": "1 As at 1.78 Å and 1 Sb at 2.01 Å (As–O–Sb 119°)", "O2": "1 As at 1.78 Å and 1 Sb at 1.99 Å (As–O–Sb 130°)", "O3": "1 As at 1.79 Å and 2 Sb at 2.01 and 2.76 Å"}, "lowest_mixture_of_other_formulas": [{"formula": "SbO2", "space_group": "C2/c", "share_of_atoms": 0.6, "formation_energy_eV_per_atom": -1.571, "structure_is_from": "the Materials Project"}, {"formula": "As2O3", "space_group": "P2_1/c", "share_of_atoms": 0.333, "formation_energy_eV_per_atom": -1.299, "structure_is_from": "the Materials Project"}, {"formula": "As", "share_of_atoms": 0.067}], "energy_above_that_mixture_meV_per_atom": -15}, "measured": ["Measured at an unlisted temperature: a = 4.576 Å, b = 13.129 Å, c = 6.780 Å and β = 127.20° (General Meeting of the International Mineralogical Association 19, 142, 2006; COD 9015432). The relaxed volume is 2.2% smaller. In the measured cell, the relaxed fractional coordinates put every atom within 0.04 Å of its measured place.", "Measured: volume 16.33 Å³/atom (diffraction)."], "structure": {"cell": {"a": 4.553, "b": 13, "c": 6.735, "beta": 127.26}, "sites": [["Sb", "4e", 0.1846, 0.1444, 0.1772], ["As", "4e", 0.2801, 0.094, 0.7442], ["O", "4e", 0.0162, 0.5935, 0.6658], ["O", "4e", 0.1369, 0.2102, 0.5687], ["O", "4e", 0.3452, 0.6396, 0.4526]], "relaxed_in": "r²SCAN+rVV10", "before_relaxation": {"source": "a measured one from the Crystallography Open Database", "space_group": "P2_1/c", "cell": {"a": 4.576, "b": 13.129, "c": 6.78, "beta": 127.2}, "sites": [["Sb", "4e", 0.1769, 0.1456, 0.1716], ["As", "4e", 0.2778, 0.0959, 0.744], ["O", "4e", 0.0163, 0.5949, 0.6663], ["O", "4e", 0.1379, 0.2106, 0.5711], ["O", "4e", 0.3458, 0.6399, 0.4553]]}}, "notes_on_the_results": {"notes": ["Through its 4 O, Sb shares an edge with 1 As, and corners with 2 Sb (Sb–O–Sb 145°) and 2 As. Through its 3 O, As shares an edge with 1 Sb, and corners with 2 Sb.", "The strongest bonds, judged by their lengths, form layers, and the shortest contact between those is Sb–O at 3.18 Å.", "The relaxed crystal is itself among the listed phases, one from the Materials Project, and the Materials Project or the COD lists a sample in its space group.", "No moments survive from a start with parallel spins.", "The band gap is indirect, from a point near k = (0.34, 0, 0.19) to a point near k = (0.47, 0, −0.67). The least direct gap lies at a point near k = (0.46, 0, −0.69). Here k is in the reciprocal axes of the conventional cell."]}, "run_times": {"relaxation_and_ground_state": ["r²SCAN+rVV10 single point (20 atoms, 30 k-points, spin-polarised): 5 s on 16 vCPUs (AMD EPYC).", "r²SCAN+rVV10 single point (20 atoms, 20 k-points): 11 s on 4 vCPUs (AMD EPYC).", "r²SCAN+rVV10 relaxation, 2 runs (20 atoms): 14 s (30 k-points, 9 steps) and 20 s (112 k-points, 2 steps) on 16 vCPUs (AMD EPYC).", "r²SCAN+rVV10 single point with band energies, 3 runs (20 atoms, 30 k-points): from 9 s (bands at 20 k-points) to 15 s (bands at 83 k-points) on 16 vCPUs (AMD EPYC), summing to 35 s.", "r²SCAN+rVV10+SOC single point with band energies (20 atoms, 20 k-points, bands at 16 k-points): 15 s on 16 vCPUs (AMD EPYC).", "Together these used 24 vCPU-minutes."]}}